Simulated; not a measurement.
{"formula": "TaCoNiPt", "space_group": "Pmmm", "property": "electric field gradients and quadrupole couplings", "method": {"name": "r²SCAN", "program": "our DFT code", "known_error": "These runs use our DFT code's usual PAW data, as the ground state did."}, "notes": ["The gradients are for atoms at rest. Vzz is the tensor's principal value of largest size. A coupling is the size of eQVzz/h, for the isotope's tabulated quadrupole moment Q (Stone, IAEA, INDC(NDS)-0833, 2021).", "Spin–orbit coupling is left out, which can move the gradients at and beside Ta and Pt. In our tests it moved some heavy elements' by next to nothing, and Bi's in Bi₂Se₃ by over half.", "We haven't compared a gradient at Pt with measurement, so the known error doesn't cover it.", "The gradients are those of the magnetic state, whose order, uneven filling of the orbitals or slight distortion can give a site a gradient or an asymmetry that the structure's symmetry forbids. Where it makes a site's atoms differ, the largest is given. An NQR line leaves out the hyperfine field of that order, which would split it."], "caution": "Some of these results are doubtful; see the notes after them.", "structure": {"cell": {"a": 3.639, "b": 3.742, "c": 3.877}, "sites": [["Ta", "1a", 0, 0, 0], ["Co", "1f", 0.5, 0.5, 0], ["Ni", "1d", 0.5, 0, 0.5], ["Pt", "1g", 0, 0.5, 0.5]], "relaxed_in": "r²SCAN", "starting_structure": "a calculated one from the Alexandria database"}, "values": {"sites": {"Ta": {"Vzz_1e21_V_per_m2": 4.68, "asymmetry": 0.3, "isotope": "181Ta", "quadrupole_coupling_size_MHz": 358, "highest_NQR_line_MHz": 76.1}, "Co": {"Vzz_1e21_V_per_m2": 2.5, "asymmetry": 0.16, "isotope": "59Co", "quadrupole_coupling_size_MHz": 25.4, "highest_NQR_line_MHz": 5.42}, "Ni": {"Vzz_1e21_V_per_m2": -2.28, "asymmetry": 0.94, "isotope": "61Ni", "quadrupole_coupling_size_MHz": 8.94, "highest_NQR_line_MHz": 5.09}, "Pt": {"Vzz_1e21_V_per_m2": 5.12, "asymmetry": 0.12, "Vzz_axis": "along b"}}}, "ground_state": {"method": "r²SCAN", "program": "our DFT code", "energy_above_hull_meV_per_atom": null, "magnetic_order": "antiferromagnetic"}, "notes_on_the_results": {"notes": ["By Löwdin's projections in our DFT code, Pt's d orbitals hold 8.89 electrons, and dxy + dx²−y² − (dxz + dyz)/2 − dz² is +0.03, with z along the axis of Vzz. These counts move charge from anions to cations, so they compare only between sites with like neighbours, and to about 0.03 electron. A positive imbalance makes Vzz more positive, but uneven p orbitals, which aren't counted, often outweigh it.", "The gradient at Pt is what is left of large parts that cancel.", "The gradient at Ni is less sure than the known error says. In our repeats of gradients over 0.3 × 10²¹ V/m² that passed our other checks, our DFT code's and VASP's sizes differed by over a quarter at 17 of 48 sites of Ni, against 4% of the sites of most other elements.", "At Ta, Co and Ni, a coarser mesh of k-points may change the gradient by up to a quarter, or by 0.04 × 10²¹ V/m² where it is small.", "Where the asymmetry is near 1, Vzz's sign and axis say little.", "The remaining notes are on the crystal's structure and ground state.", "DFT often gives a metal weak moments that the real one lacks, so this one's may not be real.", "We don't give the energy above the hull, which is in doubt."]}, "run_times": {"this_property": ["Our DFT code, r²SCAN single point with electric field gradients (8 atoms, 3,630 k-points, spin-polarised): 1.8 min on 16 vCPUs (Intel Xeon).", "Our DFT code, r²SCAN single point with electric field gradients on a coarser k-mesh as a check (8 atoms, 1,728 k-points, spin-polarised): 1.8 min on 16 vCPUs (Intel Xeon).", "Our DFT code, r²SCAN single point (8 atoms, 1,944 k-points, spin-polarised): 89 s on 16 vCPUs (Intel Xeon).", "Together these used 81 vCPU-minutes."]}}